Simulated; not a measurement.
{"property": "binding of a point defect to a dislocation", "host": "ZnS", "host_structure": "zinc-blende", "dislocation": "30° Shockley partial", "burgers_vector": "1/6⟨112⟩, 2.20 Å long", "line": "⟨110⟩", "glide_plane": "{111}", "core": "S core", "form": "glide set, unreconstructed", "defect": "interstitial H", "series": ["Interstitials at the 30° Shockley partial (S core) in ZnS, by defect", "Interstitial H at the dislocations of ZnS, by dislocation"], "definition": "The defect's energy in the perfect crystal less that at its best place found at the core, each over the same cell without it, so that a positive value means attraction. The defect is defined by the atoms added and removed, and may take any shape. The main value has the Fermi level at the middle of each method's own gap, and on each side the charge that HSE06 makes stable there, among those found. The cores' own bands keep their filling.", "cell": "A periodic cell of 576 atoms, 15.2 Å long along the line, has two straight dislocations of opposite sign, joined by a ribbon of intrinsic stacking fault. Each lies 18 Å from the nearest other, and the cell was strained to cancel its mean stress, except along the line. The two cores are chemically unlike, and can carry opposite charges, which shifts each one's electrostatic potential. One dislocation takes the defect.", "method": "Plane-wave PAW DFT in our DFT code, at 0 K, with no vibrations or spin–orbit coupling. Every run has a cutoff of 330 eV (the middle of its fade, and below the program's default for many elements) and Gaussian smearing of 0.01 eV. r²SCAN relaxed the structures, at its own lattice. The values in HSE06 and a dielectric-dependent r²SCAN hybrid (18.4% exact exchange, which is 1/ε∞ in r²SCAN) are single points on those. Each supercell's energy follows our DFT code's search for lower electronic states, magnetic ones included. The reference is a perfect supercell of 576 atoms with the same length along the line. Forces are under 0.02 eV/Å, at the k-point (¼, ¼, ¼). Charged cells have Kumagai and Oba's correction, with r²SCAN's static permittivity (a mean of 8.5), and the two cells are aligned by the potential at the atoms farthest from the cores. A charge counts only where our own test finds its carriers bound to the defect, and not spread through the cell or along a core. A carrier that only a hybrid's own relaxation would trap is missed.", "search": "At the core the learned potential PET-MAD made 96 relaxations, from unlike hollows and other places and from random leaps. At each charge of the main search another learned potential relaxed 76 starts. DFT relaxed 18 structures: the lowest of those, and at other charges its own lowest. The perfect crystal was searched likewise, with 13 in DFT.", "known_errors": "This kind of calculation missed its small check against measurements. In Si, r²SCAN binds neutral O 44% and neutral B 90% more strongly than measured, and neutral Au 53% more weakly, though measurements average over sites. A weaker check of sites, mostly against images of nitride alloys, passed with 9 of 10: in eight cases in GaN, AlN and diamond (four from one experiment) r²SCAN puts the solute on the observed side of the core, as its size alone would, and in GaN it picks the dislocation that gathers more Al, but not the one that gathers more Mg. Binding energies in other hosts, and the charge levels, are unchecked. In 15 repeats, a cell with 1.8 times the atoms changed r²SCAN's binding by 0.025 eV (3%) on average, and by up to 0.08 eV (20%) for a charged dopant in GaAs. In 5, a longer line changed it by 0.016 eV (1%) on average. In 29 random cases, two searches from different seeds, one twice as wide and neither with exchanges of atoms, gave main values within 0.05 eV in 25. For a vacancy and an interstitial in SiC they differed by 0.6 and 0.7 eV (19 and 66%). In 6 cases the energy at some charge differed by over 0.1 eV, so the other charges and the levels are less sure. On 67 bindings in 14 semiconductors, r²SCAN in VASP differed by 0.024 eV (2%) on average, and at most by 0.18 eV (43%), for Cu in InP. That leaves out five in which VASP ended in another spin state, and those in which it gave no value. In 58 tests of r²SCAN, PBEsol and RPBE on small cells, these settings gave forces within 0.5% of those at 600 eV with the default cores.", "doubts": ["A charged defect's binding here includes the electrostatic potential of a charged line, which depends on the distance to the other core, and in a real crystal on its screening."], "charge": {"at_the_core": 1, "in_the_perfect_crystal": 1}, "binding_energy_eV": {"r²SCAN": 2.08, "HSE06": 2.14, "dielectric-dependent r²SCAN hybrid": 2.16}, "agreement": "All find attraction. They span 0.08 eV, or 4% of their mean size.", "by_charge": {"+3": {"r²SCAN at the core": "1 S at 1.40 Å, 0.0 μB, but not stable while the clean core is neutral, so the core itself may hold these carriers", "r²SCAN in the perfect crystal": "not calculated"}, "+2": {"r²SCAN at the core": "1 S at 1.41 Å, 1.0 μB, but not stable while the clean core is neutral, so the core itself may hold these carriers", "r²SCAN in the perfect crystal": "not calculated"}, "+1": {"r²SCAN at the core": "1 S at 1.40 Å, 0.0 μB", "r²SCAN in the perfect crystal": "1 S at 1.34 Å, 0.0 μB", "binding_eV": {"r²SCAN": 2.08, "HSE06": 2.14}}, "0": {"r²SCAN at the core": "2 Zn at 1.73 Å, 1.0 μB, but not stable while the clean core is neutral, so the core itself may hold these carriers", "r²SCAN in the perfect crystal": "4 Zn + 6 S at 2.28–2.74 Å, 1.0 μB"}, "−1": {"r²SCAN at the core": "2 Zn at 1.71–1.74 Å, 0.0 μB, but not stable while the clean core is neutral, so the core itself may hold these carriers", "r²SCAN in the perfect crystal": "2 Zn at 1.78–1.79 Å, 0.0 μB"}}, "charge_levels": {"about": "Transitions between the charges that count, in eV above the perfect crystal's valence edge, so with no shallow, hydrogen-like ones. HSE06 has only the charges that r²SCAN makes stable, or nearly so, in or near its gap, at the core or in the crystal. The core's are given only within the window in which the clean core stays neutral, as judged by the clean array's bands and by opening or forming a bond to trap two carriers, with like trials of one.", "r²SCAN": {"crystal's_gap": 2.71, "in_the_perfect_crystal": {"+1/−1": 1.71}, "window": [0.99, 2.47], "at_the_core": "none found", "binding_eV_with_the_Fermi_level_at_the_window's_ends": [2.08, 0.55]}, "HSE06": {"crystal's_gap": 3.38, "in_the_perfect_crystal": {"+1/−1": 2.21}, "window": [1.42, 3.14], "at_the_core": "none found", "binding_eV_with_the_Fermi_level_at_the_window's_ends": [2.14, 0.28]}}, "by_place": {"about": "r²SCAN's binding at each unlike place that it relaxed, with the charge +1 there and in the perfect crystal.", "columns": ["x from the core's middle (Å)", "y", "the clean site's volume (% over the crystal's)", "nearest atoms", "binding (eV)"], "rows": [[0.3, -0.3, 3.0, "1 S at 1.40 Å", 2.08], [0.5, -0.3, 3.0, "1 S at 1.42 Å", 2.04], [-3.0, -0.2, -0.7, "1 S at 1.41 Å", 1.8], [-2.3, 0.0, 1.3, "1 S at 1.35 Å", 1.69], [-0.1, 4.3, 2.9, "2 Zn at 1.69–1.73 Å", -1.05]]}, "structures_in_r²SCAN": {"about": "Of the main states. Atoms are given in Å from the guest, with z along the line, and at the core y normal to {111}. The crystal's nearest neighbours are 2.33 Å apart. An interstitial's clean site is the six nearest atoms of the clean cell. A Löwdin charge depends on its basis, and suits only a comparison of the two places.", "clean_core": {"period_ang": 3.81, "in_7.62_ang_of_line": {"rings_of_3_4_5_or_7_atoms": {}, "atoms_without_their_four_usual_neighbours": {"S bonded to 3 Zn": 2}}, "shortest_and_longest_bonds_ang": {"Zn–S": [2.24, 2.51]}, "least_and_greatest_bond_angle_deg": [86, 135]}, "at_the_core": {"ang_from_the_core's_middle": 0.4, "side": "level with its middle", "clean_site's_Voronoi_volume_percent_over_the_crystal's": 3.0, "electron's_potential_energy_at_the_clean_site_over_the_far_atoms'_eV": 1.01, "nearest_atoms": "1 S at 1.40 Å", "host_atoms_that_moved_over_0.3_bonds": 0, "Lowdin_charge_e": 0.12, "moment_added_to_the_cell_muB": 0.0, "charge_correction_eV": 0.09, "atoms": ["H 0.00 0.00 0.00", "S 0.13 -0.02 1.39", "S 0.10 0.02 -2.13", "Zn 2.26 0.94 1.19", "Zn -1.94 0.97 -1.84", "Zn 0.16 -2.35 1.61", "Zn -1.94 0.94 2.05", "S -3.04 0.18 0.07", "Zn 0.12 -2.24 -2.22", "S 1.24 -3.05 -0.33", "S 3.30 0.14 -0.73", "Zn 2.10 0.92 -2.67", "Zn -3.11 -2.15 -0.07", "S 1.86 3.22 0.77", "S -1.61 3.27 -1.46", "S -2.06 -2.98 1.82", "Zn 3.39 -2.18 -0.53", "S -2.07 -2.99 -2.00", "Zn 0.66 3.94 -1.20"]}, "in_the_perfect_crystal": {"nearest_atoms": "1 S at 1.34 Å", "host_atoms_that_moved_over_0.3_bonds": 1, "Lowdin_charge_e": 0.08, "moment_added_to_the_cell_muB": 0.0, "charge_correction_eV": 0.09, "atoms": ["H 0.00 0.00 0.00", "S -0.01 1.34 -0.01", "Zn -0.01 -2.12 -0.01", "Zn 2.35 1.85 -0.01", "Zn -1.19 1.85 2.03", "Zn -1.19 1.85 -2.05", "S 1.12 -2.18 1.94", "S 1.12 -2.18 -1.95", "S -2.26 -2.18 -0.01", "S 3.30 0.97 1.91", "S 0.00 0.97 3.81", "S 3.30 0.97 -1.92", "S -3.32 0.97 1.90", "S 0.00 0.97 -3.82", "S -3.32 0.97 -1.91", "Zn 3.33 -1.36 1.89", "Zn -0.04 -1.36 3.83", "Zn 3.33 -1.36 -1.90", "Zn -0.04 -1.36 -3.85", "Zn -3.32 -1.36 1.94", "Zn -3.32 -1.36 -1.95"]}}, "run_times": ["r²SCAN relaxation of the host alone in the dipole's cell, with a search for lower electronic states, in our DFT code (576 atoms): 43 s on one H100.", "a search of a defect's sites and shapes, with the learned potential PET-MAD, 2 runs (576 atoms): 396 to 701 s each on 16 vCPUs (AMD EPYC 9755).", "r²SCAN relaxation of the defect in the dipole's cell, with a search for lower electronic states, in our DFT code, 18 runs (577 atoms): 41 to 314 s each on one H100.", "relaxations with a learned potential, and not DFT, 11 runs (577 atoms): 13 to 33 s each on one shared H100.", "r²SCAN relaxation of the host after the guest has left, in the dipole's cell, with a search for lower electronic states, in our DFT code, 7 runs (576 atoms): 44 to 64 s each on one H100.", "HSE06 single point of the defect in the dipole's cell, with a search for lower electronic states, in our DFT code, 4 runs (577 atoms): 88 to 93 s each on one H100.", "HSE06 single point of the host alone in the dipole's cell, with a search for lower electronic states, in our DFT code (576 atoms): 93 s on one H100.", "r²SCAN relaxation of carriers that the clean core traps, in the dipole's cell, with a search for lower electronic states, in our DFT code, 7 runs (576 atoms): 48 to 412 s each on one H100.", "HSE06 single point of carriers that the clean core traps, in the dipole's cell, with a search for lower electronic states, in our DFT code, 3 runs (576 atoms): 89 to 92 s each on one H100.", "dielectric-dependent r²SCAN hybrid single point of the defect in the dipole's cell, with a search for lower electronic states, in our DFT code (577 atoms): 126 s on one H100.", "dielectric-dependent r²SCAN hybrid single point of the host alone in the dipole's cell, with a search for lower electronic states, in our DFT code (576 atoms): 127 s on one H100.", "r²SCAN relaxation of the host alone in the perfect supercell, with a search for lower electronic states, in our DFT code (576 atoms): 36 s on one H100.", "r²SCAN relaxation of the defect in the perfect supercell, with a search for lower electronic states, in our DFT code, 13 runs (577 atoms): 40 to 143 s each on one H100.", "HSE06 single point of the defect in the perfect supercell, with a search for lower electronic states, in our DFT code, 2 runs (577 atoms): 89 to 95 s each on one H100.", "HSE06 single point of the host alone in the perfect supercell, with a search for lower electronic states, in our DFT code (576 atoms): 92 s on one H100.", "dielectric-dependent r²SCAN hybrid single point of the defect in the perfect supercell, with a search for lower electronic states, in our DFT code (577 atoms): 138 s on one H100.", "dielectric-dependent r²SCAN hybrid single point of the host alone in the perfect supercell, with a search for lower electronic states, in our DFT code (576 atoms): 130 s on one H100."]}